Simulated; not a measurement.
{"formula": "Li2CoGeS4", "space_group": "Pc", "property": "surface energy and band edges", "of": {"face": "(0 1 0)", "termination": "LiCoS2, with S at 0.90 Å beneath it as cut"}, "method": {"name": "r²SCAN on a slab, with HSE06 for the band edges that are marked so", "program": "dft", "known_error": "Magnets with a gap are untested, and on ten faces of other crystals ionisation energies were on average 0.8 eV too low in r²SCAN and 0.4 eV off in HSE06, and up to 1.7 and 1.1 too low."}, "notes": ["The slab was started in the crystal's magnetic order, and no other was tried at the face.", "The band edges are the crystal's own, and leave out the face's states in the gap.", "The moments are sizes, for each element's outermost atoms, however deep those lie. Each is within a sphere whose radius is about 0.4 of its atom's shortest bond, so a change in that bond at the face changes the value by that alone.", "The cut breaks 4.1 Co–S (2.29 Å) and 4.1 Li–S (2.41 Å) bonds per nm², for the two new faces together.", "The slab's atoms weren't shaken in DFT, so any distortion that orders the orbitals at the face may have been missed. In our tests with a U on six faces whose ions have a choice of orbitals, shaking lowered two surface energies, by 12 and 23%.", "The slab is bare and stoichiometric. A learned potential (PET-OMat) chose its cut and starting positions, from which r²SCAN relaxed it, with its middle held. A reconstruction may have been missed.", "The remaining notes are on the crystal's structure and ground state.", "r²SCAN can choose the wrong magnetic order, or give one to a crystal that really has none."], "caution": "The crystal's structure or ground state is in some doubt; see the notes after the results.", "values": {"surface_energy_J_per_m2": 0.48, "ionisation_energy_eV": 5.86, "electron_affinity_eV": 4.32, "ionisation_energy_hse06_eV": 6.68, "electron_affinity_hse06_eV": 3.62, "gap_at_face_eV": 1.4, "empty_surface_states_below_conduction_bottom_eV": 0.14, "tensile_surface_stress_averaged_over_directions_N_per_m": 0.2, "outer_atoms_move_out_from_slab_middle_A": {"S": 0.12, "Co": -0.42, "Li": -0.12}, "moment_within_spheres_of_topmost_atoms_μB": {"Co": 2.31}, "their_moment_within_spheres_in_the_crystal_μB": {"Co": 2.35}}, "structure": {"cell": {"a": 6.215, "b": 6.517, "c": 9.993, "beta": 128.37}, "sites": [["Li", "2a", 0, 0.1587, 0], ["Li", "2a", 0.2518, 0.331, 0.7559], ["Co", "2a", 0.7422, 0.3227, 0.2477], ["Ge", "2a", 0.494, 0.1767, 0.5021], ["S", "2a", 0.1271, 0.1913, 0.4937], ["S", "2a", 0.3919, 0.3198, 0.2673], ["S", "2a", 0.6178, 0.1478, 0.0121], ["S", "2a", 0.8394, 0.3428, 0.7341]], "relaxed_in": "r²SCAN", "starting_structure": "a calculated one from the Materials Cloud three-dimensional crystals database, as copied in the data set Massive Atomic Diversity", "slab": {"atoms": 96, "thickness_A": 19.6, "surface_cell": {"a": 9.99, "b": 10.01, "gamma": 76.8}}}, "ground_state": {"method": "r²SCAN", "program": "dft", "energy_above_hull_meV_per_atom": 0, "magnetic_order": "antiferromagnetic"}, "notes_on_the_results": {"notes": ["The remaining notes are on the crystal's structure and ground state.", "Without a U, the gap in r²SCAN of a compound with moments on an open d shell can be several times too narrow."]}, "run_times": {"this_property": ["The learned potential PET-OMat, first guess at the structure, which DFT may not use (32 atoms): 9 s on 4 vCPUs (AMD EPYC).", "The learned potential PET-OMat, screening and relaxations of candidate slabs, 4 runs: from 78 s (at most 96 atoms, 1 face) to 7.3 min (at most 200 atoms, 8 faces) on 16 vCPUs (AMD EPYC), summing to 14 min.", "r²SCAN single point, 24 runs (spin-polarised): from 13 s (32 atoms, 24 k-points) to 43 min (96 atoms, 45 k-points, cell with vacuum) on 16 vCPUs, summing to 3.0 h.", "r²SCAN relaxation in a fixed cell, 10 runs (spin-polarised, cell with vacuum): from 65 s (64 atoms, 4 k-points, 5 steps) to 20 min (96 atoms, 18 k-points, 5 steps) on 16 vCPUs, summing to 70 min.", "r²SCAN single point with band energies, 4 runs (spin-polarised): from 14 s (32 atoms, 12 k-points, bands at 1 k-point) to 27 min (96 atoms, 45 k-points, bands at 17 k-points, cell with vacuum) on 16 vCPUs, summing to 42 min.", "HSE06 single point with band energies (32 atoms, 12 k-points, bands at 4 k-points, spin-polarised): 84 s on 16 vCPUs (Intel Xeon).", "HSE06 single point, 2 runs (4 k-points, spin-polarised, cell with vacuum): 12 min (64 atoms) and 23 min (96 atoms) on 16 vCPUs (Intel Xeon).", "HSE06 single point, 2 runs (64 atoms, 8 k-points, spin-polarised, cell with vacuum): 18 to 22 min each on 32 vCPUs (Intel Xeon).", "Together these used 113 vCPU-hours.", "These runs were for 5 cuts of its faces together."]}}